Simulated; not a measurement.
{"formula": "Ca2BN2F", "space_group": "Pnma", "property": "band gap under pressure", "method": {"name": "r²SCAN, from cells of slightly less and more volume with the shape and atoms relaxed, at 0 K", "program": "dft", "known_error": "In our tests of r²SCAN on nine mostly stiff crystals without moments, the gap's dE/d ln V was on average 1.0 eV from the measured one and its dE/dP 7 meV per GPa, though a soft crystal's error per GPa can be many times that."}, "notes": ["The remaining notes are on the crystal's structure and ground state.", "The gap in r²SCAN is typically 20 to 30% too narrow, by our tests."], "caution": "Some of these results are doubtful; see the notes after them.", "values": {"gap_slope_with_pressure_meV_per_GPa": null, "gap_slope_with_log_volume_eV": null, "least_direct_gap_slope_with_log_volume_eV": -3.79, "hydrostatic_bulk_modulus_GPa": 84.3}, "structure": {"cell": {"a": 9.151, "b": 3.649, "c": 9.948}, "sites": [["Ca", "4c", 0.0255, 0.25, 0.1568], ["Ca", "4c", 0.1755, 0.25, 0.5261], ["B", "4c", 0.2355, 0.25, 0.8246], ["N", "4c", 0.1533, 0.25, 0.9368], ["N", "4c", 0.3215, 0.25, 0.7178], ["F", "4c", 0.4593, 0.25, 0.105]], "relaxed_in": "r²SCAN", "starting_structure": "a calculated one from the Materials Project"}, "ground_state": {"method": "r²SCAN", "program": "dft", "energy_above_hull_meV_per_atom": 0, "band_gap_eV": 3.44, "magnetic_order": "none"}, "notes_on_the_results": {"notes": ["With 2% less and more volume (steps of 0.02 in ln V), and the shape and atoms relaxed, the pressure changes by +1.76 and −1.61 GPa, which is a bulk modulus of 84.3 GPa. Each 1% of volume changes a by 0.29%, b by 0.38% and c by 0.33%.", "The r²SCAN gap changes by −18 meV when squeezed and by −76 meV when stretched. Those make no single slope, as the bottom of the conduction bands moves to another k-point when squeezed. The squeezed side alone gives a dE/d ln V of 0.88 eV and the stretched side −3.78, and neither counts as a result.", "The least direct gap changes by +76 meV when squeezed and by −76 meV when stretched, so its dE/d ln V is −3.79 eV and its dE/dP is 44.9 meV per GPa."]}, "run_times": {"this_property": ["r²SCAN relaxation in a fixed cell, 6 runs (24 atoms, 126 k-points): from 12 s (2 steps) to 24 s (4 steps) on 16 vCPUs (AMD EPYC), summing to 1.8 min.", "r²SCAN single point with band energies, 3 runs (24 atoms): from 8 s (32 k-points, bands at 57 k-points) to 11 s (36 k-points, bands at 56 k-points) on 16 vCPUs (AMD EPYC), summing to 28 s.", "Together these used 36 vCPU-minutes."]}}